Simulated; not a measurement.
{"formula": "SrLaPt2P2", "space_group": "P6_3/mmc", "property": "orbital make-up of the electronic states", "method": {"name": "r²SCAN, with Löwdin's projections of the states", "program": "our DFT code", "known_error": "In our tests on 61 crystals, our DFT code and VASP agreed within 0.05 eV on a centre and 1 point on a share nine times in ten, but another choice of orbitals often changes a share by 10 to 60% of itself, and typically moves a centre by 0.1 eV, or by 0.3 for an early metal's d and 0.7 for a metal's p."}, "notes": ["Our DFT code projects the states on free atoms' orbitals, made orthogonal by Löwdin's method, and our own script averages over energy, so counts and shares are approximate.", "A shell's centre is the mean energy of the middle 80% of its filled states, over all its element's atoms, and its marks are the means around their 10% and 90% points. Its count includes its share of the bonds, so a formally empty shell has one too.", "Energies are from the Fermi level, and states are counted down to −12 eV, or −17 for La 5d and P 3p. A shell may have gaps between its marks, so its centre is a mean and needn't be a level. Weight in a distant band can pull a mark far out, and the centre too.", "Densities of states are of both spins, and are converged to about 5%, except beside narrow peaks and in dips. Those at the Fermi level are averaged over about 0.1 eV, so beside a steep edge they take in its tail.", "The rest of the states lies in shells that aren't named, such as most elements' outer s, or in no orbital, as between the atoms. Most metals' empty p shells aren't projected on, so their neighbours' counts and shares take in part of that weight.", "The empty d shell of Sr is projected on for the shares, and not for the counts.", "The d shells of Sr and La are wide enough to take in part of the neighbours' states, so their weight in the filled states and at the Fermi level can be too high.", "The f shell of La is empty in the free atom, so its count is mixed in from other states, and its weight in the filled states and at the Fermi level depends much on the projection.", "These states are calculated without spin–orbit coupling, which would split Pt 5d."], "structure": {"cell": {"a": 4.172, "c": 17.205}, "sites": [["Sr", "2b", 0, 0, 0.25], ["La", "2a", 0, 0, 0], ["Pt", "4f", "1/3", "2/3", 0.1224], ["P", "4f", "1/3", "2/3", 0.6192]], "relaxed_in": "r²SCAN", "starting_structure": "a calculated one, made by putting other elements into a structure from the Materials Project or the Crystallography Open Database and relaxing it with the learned potential PET-OMat"}, "values": {"filled_shells": {"La 5d": {"electrons_per_atom": 2.0, "centre_eV": -3.22, "lower_mark_eV": null, "upper_mark_eV": -0.6}, "La 4f": {"electrons_per_atom": 0.2, "centre_eV": -2.09, "lower_mark_eV": -5.4, "upper_mark_eV": -0.4}, "Pt 5d": {"electrons_per_atom": 9.1, "centre_eV": -3.53, "lower_mark_eV": -5.4, "upper_mark_eV": -1.4}, "P 3p": {"electrons_per_atom": 4.0, "centre_eV": -3.51, "lower_mark_eV": -6.0, "upper_mark_eV": -0.7}}, "states_at_the_fermi_level_per_eV_per_atom": 0.21, "mean_states_per_eV_per_atom_in_ranges_from_the_fermi_level": {"−1.5 to 0 eV": 0.61, "−0.3 to 0 eV": 0.21, "0 to 0.3 eV": 0.24, "0 to 1.5 eV": 0.34}, "shares_at_the_fermi_level_percent": {"P 3p": 32, "Pt 5d": 28, "La 5d": 15, "Sr 4d": 8, "La 4f": 3, "the rest": 13}, "states_at_the_fermi_level_per_eV_per_atom_of_its_element": {"Sr 4d": 0.11, "La 5d": 0.19, "La 4f": 0.043, "Pt 5d": 0.18, "P 3p": 0.2}}, "ground_state": {"method": "r²SCAN", "program": "our DFT code", "energy_above_hull_meV_per_atom": 0, "magnetic_order": "none"}, "notes_on_the_results": {"notes": ["Part of La 5d lies far down, among the s bands, which pull its lower mark down to −8.8 eV, so that isn't given as a value.", "Within 1.5 eV of the Fermi level the density of states, per eV and atom and averaged over about 0.1 eV, is highest (1.08) at −0.70 eV. It stays above half of that from −0.97 to −0.43 eV. Within 1.5 eV of the Fermi level it is lowest (0.21) at −0.05 eV."]}, "run_times": {"this_property": ["Our DFT code, r²SCAN single point with density of states, 2 runs (12 atoms, 300 k-points, 1,296-point k-mesh for the density of states): 18 to 20 s each on 16 vCPUs (AMD EPYC).", "Of these, the runs added for the analysis of the shells (methods run: r²SCAN) used 4.8 vCPU-minutes.", "Of these, the runs added for the analysis of the Fermi level (methods run: r²SCAN) used 5.3 vCPU-minutes.", "A calculation may also rest on runs that weren't added for it."]}}